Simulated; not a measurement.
{"reaction": "ZnHPh → Zn + C6H6", "what": "Reductive elimination of H–Ph from hydrido(phenyl)zinc, in the gas", "ligands": {"Ph": "phenyl"}, "about": "Each species is calculated as one uncharged molecule in vacuum, in its lowest form found, whatever its form in a real solid, liquid or vapour. Molecules are chosen to fill series, and some have never been made.", "series": ["Reductive elimination of H–Ph from MHPh, in the gas", "Reductive elimination of H–X from ZnHX, in the gas"], "method": {"program": "The DFT code, in Gaussian basis sets, with all electrons and scalar relativity (X2C).", "structures": "Shapes, conformers and spins were searched with the learned potential OrbMol-v2. The lowest few of each spin were then relaxed in PBE0-D3(BJ), which also gave the harmonic vibrations. That used x2c-TZVPPall on C and H, and the energies' basis on other atoms.", "energies": "Single points on those structures, each with a search for lower electronic states, in x2c-TZVPPall (quadruple zeta from K on) with added diffuse functions, and with no counterpoise correction. Open shells are unrestricted, and so is a singlet where that lowers it. Each species has the spin that is lowest in ωB97M-V, which is the main method. ωB97M(2) is a double hybrid.", "CCSD(T)": "On restricted Hartree–Fock orbitals, in x2c-TZVPPall, plus MP2's change on going to x2c-QZVPPall with added diffuse functions. Hf to Hg instead have cc-pwCVTZ-PP and cc-pwCVQZ-PP, with core potentials. The valence is correlated, with any shells just under it, and the rest is frozen. It isn't extrapolated to a complete basis.", "thermal_terms": "An ideal gas at 1 bar, of rigid rotors with PBE0-D3(BJ)'s unscaled harmonic vibrations. The entropy of modes under about 100 cm⁻¹ is damped by Grimme's formula. Only one conformer counts, so entropies and free energies of floppy molecules are rough. All the methods share these terms, and the spin–orbit shift.", "charges_and_bond_orders": "Intrinsic charges and spin populations come from the DFT code's own form of intrinsic atomic orbitals, and bond orders are Wiberg–Mayer indices in similar orbitals.", "spin_orbit_coupling": "Only degenerate radicals' first-order lowering is counted, from their PBE0 orbitals, or for a free atom from the DFT code's built-in PBE atom."}, "check_against_measurements": "This reaction counts as unchecked, as the check had too few cases like it. On 16 measured enthalpies of reductive elimination (of H2, CH4, SiH4 or a halogen, mostly from groups 13 and 14), ωB97M-V is off by a mean of 11 kJ/mol (3.7%), and passes the marks that were set beforehand.", "check_of_the_search": "Of 139 random reactions that were searched again, with 2.5 times the effort and other random starts, 0 of 263 species and 2 of 32 saddles came out over 4 kJ/mol lower. The largest fall in a barrier was 41 kJ/mol (13%). The reaction enthalpies moved by a mean of 0.1 kJ/mol (0.04%). That leaves out 1 whose repeat hadn't ended.", "doubts": ["Some of these results are doubtful; see the notes after them."], "products_less_reactants": {"enthalpy_at_298_K_kJ_per_mol": {"ωB97M-V": -35.1, "PBE0-D3(BJ)": -33.6, "r²SCAN-D4": -17.8, "ωB97M(2)": -28.9, "CCSD(T)": -20.9}, "agreement": "The 5 values agree on its sign. They span 17 kJ/mol, or 49% of ωB97M-V's.", "its_parts_kJ_per_mol": {"ωB97M-V electronic energy": -46.7, "spin–orbit shift": 0.0, "PBE0-D3(BJ) zero-point energy": 10.8, "heating to 298 K": 0.7}, "PBE0-D3(BJ)_entropy_at_298_K_J_per_mol_K": 92, "ωB97M-V_Gibbs_energy_at_1_bar_kJ_per_mol": {"298 K": -63, "500 K": -81, "700 K": -99}, "D3(BJ)_dispersion's_part_of_PBE0's_value_kJ_per_mol": 6.3}, "barrier": {"path": "One step, in the reactant's spin, in which a hydrogen moves from the centre to the ligand, which leaves. No other mechanism was searched, and one may be faster.", "search": "It's the lowest found in 16 tries with the learned potential OrbMol-v2, refined in PBE0-D3(BJ). It was followed downhill to both sides in PBE0-D3(BJ) too.", "check_against_measurements": "This reaction counts as unchecked, as the check had too few cases like it. A check on 9 measured activation energies (of β-hydride elimination from alkyls of B, Al and Ga, and of the decay of SiH4, Si2H6 and GeH4) missed its marks, as only 5 gave a saddle in PBE0. With ωB97M-V added for such saddles, 9 of the same cases give one, and ωB97M-V is off by a mean of 10 kJ/mol (6.3%), and most on Si2H6, whose saddle lies under its products. Its changes between like molecules are 83% off, and too few are clear for a verdict.", "from_the_separate_reactants_to_the_saddle_without_tunnelling": {"enthalpy_at_298_K_kJ_per_mol": {"ωB97M-V": 349.4, "PBE0-D3(BJ)": 325.1, "r²SCAN-D4": 308.9, "ωB97M(2)": 352.6, "CCSD(T)": 333.4}, "agreement": "The 5 values agree on its sign. They span 44 kJ/mol, or 13% of ωB97M-V's.", "its_parts_kJ_per_mol": {"ωB97M-V electronic energy": 359.2, "spin–orbit shift": 0.0, "PBE0-D3(BJ) zero-point energy": -11.8, "heating to 298 K": 2.0}, "PBE0-D3(BJ)_entropy_at_298_K_J_per_mol_K": 29, "ωB97M-V_Gibbs_energy_at_1_bar_kJ_per_mol": {"298 K": 341, "500 K": 336, "700 K": 333}, "D3(BJ)_dispersion's_part_of_PBE0's_value_kJ_per_mol": -1.6}, "saddle_in_PBE0-D3(BJ)": {"imaginary_wavenumber_cm⁻¹": 420, "breaking": [{"bond": "Zn–H", "length_Å": 1.563, "order": 0.54}, {"bond": "Zn–C", "length_Å": 2.292, "order": 0.22}], "forming": [{"bond": "C–H", "length_Å": 2.54, "order": 0.22}], "moving_hydrogen's_intrinsic_charge_e": -0.42, "centre's_intrinsic_charge_e": 0.79, "atoms_Å": "Zn 0.000 0.000 0.000; H -0.058 -1.409 0.675; C 2.370 0.801 0.465; C 2.643 2.172 0.493; C 2.212 2.935 1.564; C 1.533 2.340 2.624; C 1.291 0.971 2.625; C 1.691 0.222 1.531; H 2.733 0.197 -0.365; H 3.197 2.629 -0.319; H 2.407 4.000 1.581; H 1.193 2.948 3.455; H 0.780 0.508 3.463"}}, "rates": {"method": "Transition-state theory for this one path, with no tunnelling or recrossing. It's capped where the step or its reverse would outrun the collisions of hard spheres 5 Å across. It's the forward rate alone, in the high-pressure limit, so a small molecule at a reactor's pressure can be far slower, and a surface far faster. The rates aren't checked against measurements, and an error of 10 kJ/mol changes one 8-fold at 300 °C. The methods share their entropies, whose error can be tenfold too, and isn't in the spread.", "200 °C": {"log10_of_the_rate_per_s": {"ωB97M-V": -24.2, "PBE0-D3(BJ)": -21.5, "r²SCAN-D4": -19.7, "ωB97M(2)": -24.6, "CCSD(T)": -22.4}, "spread_across_methods_in_powers_of_ten": 4.8, "in_ωB97M-V": {"set_by": "the saddle", "ΔH_kJ_per_mol": 349, "log10_of_the_prefactor_of_exp(−ΔH/RT)_per_s": 14.4}}, "300 °C": {"log10_of_the_rate_per_s": {"ωB97M-V": -17.5, "PBE0-D3(BJ)": -15.2, "r²SCAN-D4": -13.8, "ωB97M(2)": -17.7, "CCSD(T)": -16.0}, "spread_across_methods_in_powers_of_ten": 4.0, "in_ωB97M-V": {"set_by": "the saddle", "ΔH_kJ_per_mol": 349, "log10_of_the_prefactor_of_exp(−ΔH/RT)_per_s": 14.4}}, "400 °C": {"log10_of_the_rate_per_s": {"ωB97M-V": -12.7, "PBE0-D3(BJ)": -10.8, "r²SCAN-D4": -9.6, "ωB97M(2)": -13.0, "CCSD(T)": -11.5}, "spread_across_methods_in_powers_of_ten": 3.4, "in_ωB97M-V": {"set_by": "the saddle", "ΔH_kJ_per_mol": 349, "log10_of_the_prefactor_of_exp(−ΔH/RT)_per_s": 14.4}}}, "species": [{"species": "ZnHPh", "name": "hydrido(phenyl)zinc", "formula": "C6H6Zn", "spin": "singlet", "starts_relaxed": {"by the learned potential": 24, "by DFT, until clearly higher": 1}, "in_PBE0-D3(BJ)": {"bonds_to_the_centre": [{"ligand": "H", "count": 1, "distances_Å": {"Zn–H": 1.522}, "bond_order": 0.56, "relaxed_force_constant_N_per_m": 224, "ligand's_intrinsic_charge_e": -0.5}, {"ligand": "Ph", "count": 1, "distances_Å": {"Zn–C": 1.92}, "bond_order": 0.47, "relaxed_force_constant_N_per_m": 242, "ligand's_intrinsic_charge_e": -0.6}], "angles_degrees": {"C–Zn–H": [180]}, "centre's_charge_e": {"intrinsic": 1.1, "Bader": 0.79}, "dipole_moment_D": 0.5, "highest_filled_level_eV": -7.24, "orbital_gap_eV": 6.34, "zero_point_energy_kJ_per_mol": 254.2, "entropy_at_298_K_J_per_mol_K": 337, "strongest_harmonic_infrared_bands_[cm⁻¹,km/mol]": [[495, 74], [520, 84], [721, 51], [1957, 256], [3194, 31]], "atoms_Å": "Zn 0.000 0.000 0.000; H -0.720 -1.315 -0.264; C 1.762 2.227 -0.620; C 2.417 3.427 -0.385; C 2.232 4.095 0.816; C 1.387 3.558 1.776; C 0.735 2.357 1.533; C 0.905 1.661 0.331; H 1.928 1.728 -1.570; H 3.075 3.842 -1.140; H 2.744 5.031 1.003; H 1.236 4.075 2.716; H 0.081 1.963 2.304"}}, {"species": "Zn", "name": "zinc atom", "formula": "Zn", "spin": "singlet", "spins_tried": ["singlet", "triplet"], "in_PBE0-D3(BJ)": {"dipole_moment_D": 0.0, "highest_filled_level_eV": -6.69, "orbital_gap_eV": 6.14, "zero_point_energy_kJ_per_mol": 0.0, "entropy_at_298_K_J_per_mol_K": 161, "atoms_Å": "Zn 0.000 0.000 0.000"}}, {"species": "C6H6", "name": "benzene", "formula": "C6H6", "smiles": "c1ccccc1", "spin": "singlet"}], "notes_on_the_results": {"doubts": ["In ωB97M-V, the saddle is a mixture of spins (⟨S²⟩ is 0.77, against 0.00 for a pure singlet), and its energy isn't corrected for that.", "CCSD(T) is unsure for the saddle, whose T1 diagnostic is 0.057."]}, "run_times": ["search over shapes, conformers and spins, with the learned potential OrbMol-v2, 2 runs (12 to 13 atoms): 19 to 47 s each on 4 vCPUs (AMD EPYC).", "PBE0-D3(BJ) relaxations and vibrations, in the DFT code (13 atoms): 104 s on 8 vCPUs (AMD EPYC).", "single points in four functionals, with PBE0's charges and bond orders, in the DFT code, 2 runs (13 atoms): 82 to 214 s each on 8 vCPUs (AMD EPYC).", "PBE0-D3(BJ) relaxations and vibrations, in the DFT code, 2 runs (1 to 12 atoms): 7 to 37 s each on 4 vCPUs (AMD EPYC).", "single points in four functionals, with PBE0's charges and bond orders, in the DFT code, 2 runs (1 to 12 atoms): 11 to 59 s each on 4 vCPUs (AMD EPYC).", "CCSD(T) in a triple-zeta basis, and MP2 in a quadruple-zeta one, in the DFT code, 3 runs (12 to 13 atoms): 21 to 213 s each on 16 vCPUs (AMD EPYC).", "CCSD(T) in a triple-zeta basis, and MP2 in a quadruple-zeta one, in the DFT code (1 atoms): 3 s on 4 vCPUs (AMD EPYC).", "search for the saddle point, with the learned potential OrbMol-v2 (13 atoms): 106 s on 4 vCPUs (Intel Xeon).", "PBE0-D3(BJ) saddle search and vibrations, in the DFT code (13 atoms): 839 s on 8 vCPUs (AMD EPYC)."]}